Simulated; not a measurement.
{"formula": "Cu5O2(SeO3)2Cl2", "space_group": "P2_1/c", "property": "magnetic ordering temperature, exchange couplings and magnons", "method": {"name": "r²SCAN+U (U = 3 eV on Cu) fit to collinear orders' energies, with a classical Monte Carlo", "program": "The DFT code and UppASD 6.0.2", "known_error": "Our tests had too few crystals with such spins to give its error."}, "notes": ["The couplings are from the energies of collinear orders, with the relaxed crystal held. 22 runs were made, in cells of up to 68 atoms. The k-meshes have 12 to 24 points.", "The magnons are from linear spin-wave theory without anisotropy.", "Without a U, this fit gave KCuF₃ five times its measured temperature, so with spins on Cu its temperatures may be far too high.", "The Curie–Weiss temperature is much rougher than an ordering temperature, and can have the wrong sign where couplings compete.", "A coupling's neighbours are the number of such pairs that an atom of its first site has, on average.", "With the same couplings, quantum spins S would have mean-field and Curie–Weiss temperatures (S + 1)/S times as large as these classical ones.", "With a U the couplings and magnons may still be too strong. Classical spins order too low, which can hide that in the temperature.", "An element's sites are numbered as they come in the structure.", "The remaining notes are on the crystal's structure and ground state.", "In our tests on ten oxides and oxychlorides of divalent Cu, the gap in r²SCAN with a U missed measured ones by 0.4 eV on average, and was from 1.0 too narrow to 0.4 too wide.", "r²SCAN+U can choose the wrong magnetic order, or give one to a crystal that really has none."], "caution": "Some of these results are doubtful; see the notes after them.", "values": {"neel_temperature_K": 42, "mean_field_temperature_K": 124, "curie_weiss_temperature_K": -41, "model_keeps_the_order": true, "magnon_bandwidth_meV": 80, "fastest_magnon_speed_km_per_s": 9.4, "slowest_magnon_speed_km_per_s": 0.43, "mean_spins_with_what_they_induce_μB": {"Cu1": 1.0, "Cu2": 1.0, "Cu3": 1.0}, "chief_couplings": [{"pair": "Cu2–Cu2", "distance_Å": 2.91, "neighbours": 1, "spins": "parallel", "J_meV": 8.5}, {"pair": "Cu2–Cu3", "distance_Å": 2.96, "neighbours": 1, "spins": "parallel", "J_meV": 6.6}, {"pair": "Cu2–Cu3", "distance_Å": 3.13, "neighbours": 1, "spins": "opposed", "J_meV": -19.1}, {"pair": "Cu2–Cu3", "distance_Å": 3.13, "neighbours": 1, "spins": "parallel", "J_meV": 0.8}, {"pair": "Cu1–Cu2", "distance_Å": 3.0, "neighbours": 2, "spins": "opposed", "J_meV": 6.0}, {"pair": "Cu1–Cu2", "distance_Å": 3.17, "neighbours": 2, "spins": "opposed", "J_meV": -2.4}, {"pair": "Cu1–Cu3", "distance_Å": 3.58, "neighbours": 2, "spins": "opposed", "J_meV": -9.9}, {"pair": "Cu1–Cu3", "distance_Å": 5.02, "neighbours": 2, "spins": "parallel", "J_meV": 0.5}]}, "structure": {"cell": {"a": 5.446, "b": 8.126, "c": 11.108, "beta": 99.33}, "sites": [["Cu", "2a", 0, 0, 0], ["Cu", "4e", 0.4779, 0.0776, 0.8807], ["Cu", "4e", 0.4803, 0.2146, 0.6171], ["Se", "4e", 0.1356, 0.0892, 0.2857], ["Cl", "4e", 0.2807, 0.6543, 0.025], ["O", "4e", 0.0789, 0.5654, 0.3404], ["O", "4e", 0.2851, 0.2344, 0.7513], ["O", "4e", 0.3273, 0.1003, 0.027], ["O", "4e", 0.3499, 0.5597, 0.7607]], "relaxed_in": "r²SCAN+U (U = 3 eV on Cu)", "starting_structure": "a measured one from the Crystallography Open Database"}, "ground_state": {"method": "r²SCAN+U", "program": "dft", "energy_above_hull_meV_per_atom": 0, "magnetic_order": "antiferromagnetic"}, "notes_on_the_results": {"notes": ["They are fitted to E = −Σ J e·e over pairs of unit vectors, so a positive J favours parallel spins. There are 16 couplings, out to 5.4 Å, which take in those of longer bonds. Of the couplings, 8 are too small to tell from none, and taken as none. The fit has no separate term for one bond within that reach, at 5.45 Å, so its coupling is either missing or taken in by others. The fit misses the energies by 0.31 meV per spin, where those energies span 34 meV per spin. With only 7 of the couplings it misses by 0.36, so the others may be standing in for something else, and the results are rough.", "All of one atom's couplings add up to: Cu1 +13.7, Cu2 +31.3, Cu3 +36.9 meV. In such a sum each counts as positive where it favours this order. In the model, parallel spins lie 20 meV per spin above this order, with the structure held.", "In the model this order is stable against every small turn, so no spiral, canting or other order lies lower.", "In one direction its order has next to no stiffness, since its layers or chains are hardly coupled or since couplings cancel, and a lone layer or chain of such spins never quite orders. So the Monte Carlo's figure is only an estimate: the temperature at which the order spreads across the finite sample that was simulated, or across one of its layers. Whether and where the real crystal orders would depend on its anisotropy and on quantum fluctuations, which are left out."]}, "run_times": {"this_property": ["r²SCAN+U single point, 22 runs (spin-polarised): from 10 s (34 atoms, 24 k-points) to 2.2 min (68 atoms, 12 k-points) on 16 vCPUs, summing to 16 min.", "UppASD, classical Heisenberg Monte Carlo temperature scan with the model's ground state and spin waves (10 spins and 30 couplings per cell, supercells of some thousands of spins): 25 s on 16 vCPUs (AMD EPYC).", "Together these used 4.5 vCPU-hours."]}}